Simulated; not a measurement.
{"material": "amorphous SiO₂/largely crystalline HfO₂ with an oxide layer of 50% W and 50% Yb, at 10.9×10¹⁴ cations/cm²", "family": "thinner and thicker dipole layers between amorphous silica and largely crystalline hafnia", "design": {"dopant": "Yb", "codopant": "W", "share": 50, "cations": 12}, "added_cations_1e14_per_cm2": {"W": 5.44, "Yb": 5.44}, "method": "Learned potentials made this structure. NEP89 quenched the two films, and PET-MAD relaxed them, and then, with every mass set to 25 u, melted the middle of the stack at 5000 K, held it at 3200 K for 4.5 ps, cooled it to 1400 K in 9 ps and then to 100 K, and relaxed it. r²SCAN in VASP at 420 eV (PAW, Γ point, dipole correction) then relaxed it for up to 12 steps, towards 0.12 eV/Å. Atoms tagged 0 stayed where the potentials put them, and those tagged 2 moved as one body. A threshold shift is the vacuum step of a blank, which is the same stack with a layer of HfO₂, less this stack's. The learned potential is poor for open 4f shells, so it melted Lu in place of Yb, and only the DFT relaxation tells the two apart. There Yb is trivalent, with its 4f electrons held in the core, so their levels are left out of the gap. Our DFT code has no PAW file of Eu, Gd or Yb with 4f in the core, so VASP calculated these cells. The undoped ones are our DFT code's. The blank's layer has as many cations as this one. What HSE06 adds to the blank is taken from a blank with eight. No cell was tested for whether bonds still join the silica to the hafnia.", "check_against_measurements": "At this dose the method failed its check. With La, Al and Y, mean shifts from the blank were 0.37 V off, where predicting no shift gives 0.29, though the three came out in the measured order. From the stack with no layer, which wasn't the check's zero, they were 0.20 V off. The measured values were interpolated or scaled from other doses, and the other elements and quantities are unchecked at this one. No measured shift was compared for W. No measured shift was compared for Yb.", "limits": "There is no silicon channel, gate metal or fixed charge, and the layer was put at the interface by hand. The potentials have no explicit long-range electrostatics. PET-MAD's energies favour large dipoles more than r²SCAN's do, so it probably exaggerates differences between layers. The slab's free faces can set its gap. The melt's height is fixed by an assumed volume for each oxide, which the added thickness mostly repeats.", "note": "This is one small glass. Its step scatters from glass to glass by 0.6 to 1.2 V, depending on the layer, so only the mean of many is a prediction. A state's shares are of its weight inside VASP's PAW spheres, and another division would give other shares.", "zero_of_the_shifts": "The blank only adds HfO₂ to HfO₂, which should shift nothing, yet its vacuum step lies 0.41 ± 0.05 V from that of the stack with no layer, for an unknown cause. So the zero of these shifts is unsure by about that much, and those from the blank were mostly more negative than the measured ones. This layer's mean shift is negative from the blank and positive from the stack with no layer, so the calculation doesn't show which way it moves a threshold.", "threshold_shift_of_all_cells_V": {"mean": -0.281, "standard_error": 0.092, "cells": 128, "mean_from_the_stack_with_no_layer": 0.129}, "r2SCAN": {"vacuum_step_hafnia_less_silica_eV": -1.373, "slab_gap_eV": 2.429, "highest_filled_state_shares": {"O": 0.94, "Si": 0.0, "Hf": 0.06, "W": 0.0, "Yb": 0.0}, "lowest_empty_state_shares": {"O": 0.23, "Si": 0.0, "Hf": 0.05, "W": 0.7, "Yb": 0.02}, "threshold_shift_V": -0.501, "largest_force_left_eV_per_angstrom": 0.413, "dopants": {"W": {"effective_coordination_number": 4.27, "oxygen_bond_angstrom": 1.827, "share_of_its_oxygens_on_Si": 0.11, "share_of_its_oxygens_on_Hf": 0.37}, "Yb": {"effective_coordination_number": 5.44, "oxygen_bond_angstrom": 2.183, "share_of_its_oxygens_on_Si": 0.28, "share_of_its_oxygens_on_Hf": 0.34}}, "Si_O_Si_bridges": 43, "oxygens_on_one_Si": 10, "O_O_bonds": 0}, "structure_from_the_learned_potentials": {"cell_angstrom": [10.5, 10.5, 31.0], "elements": "O O O O Si O O Si O Si O Si O O O O O Si Si O O Si Si Si O Si O O O Si O O O Si Si O O O Si O Si O O Si O Si O O Si O O O O O Si O O O O O O Si O Si Si O O O Si O O Si O O Hf O O O O O Hf O Hf Hf O O O Hf Hf O Hf Hf O O Hf Hf O O O O O O O O O Hf O O Hf Hf O O O O O O O Hf O O O Hf Hf Hf O Hf Hf O O O Hf O O O Hf O O O Hf O Hf O Hf O W O W O W O O O O O Yb O O O O Yb W O Yb Yb O O O Yb W O O O O O O O O O O O O W Yb", "tags": "111010101100111010101010011111110101000001110000000000011001110011110001112212122212112122222111111122121221212212112121112111222212211221112122111111111111111111111111111111111111111", "positions_angstrom": [[0.992, 6.45, 9.045], [7.694, 7.976, 9.66], [8.637, 7.866, 13.105], [5.884, 2.443, 5.324], [2.842, 1.423, 11.303], [0.564, 1.267, 5.239], [9.464, 2.689, 11.878], [8.22, 1.629, 8.124], [9.967, 6.404, 11.247], [4.371, 5.05, 10.177], [4.979, 0.571, 7.09], [3.121, 4.092, 7.507], [3.229, 6.327, 14.423], [0.714, 8.954, 9.879], [7.415, 2.031, 16.647], [8.508, 2.124, 5.085], [9.974, 9.472, 14.926], [9.2, 8.319, 5.702], [1.524, 7.963, 8.84], [8.0, 7.351, 5.096], [5.712, 1.091, 9.59], [5.835, 0.018, 8.343], [4.43, 7.521, 14.678], [1.862, 1.843, 8.602], [3.276, 1.653, 5.456], [4.49, 7.697, 8.899], [8.561, 2.199, 9.582], [3.324, 4.848, 8.951], [5.177, 7.024, 13.29], [4.27, 5.614, 13.168], [0.024, 4.146, 9.914], [8.908, 5.889, 8.929], [7.012, 6.582, 7.373], [10.264, 5.743, 9.827], [3.934, 6.487, 5.994], [3.027, 8.084, 9.466], [9.583, 1.3, 7.321], [5.411, 6.386, 5.3], [4.66, 1.943, 6.274], [0.157, 7.94, 5.052], [6.974, 6.236, 5.771], [2.436, 10.335, 11.368], [3.028, 1.834, 9.701], [9.952, 2.694, 10.257], [1.915, 0.639, 7.51], [9.534, 1.0, 5.718], [1.792, 3.168, 7.639], [2.84, 7.321, 5.135], [8.152, 7.243, 8.333], [7.395, 0.229, 7.936], [2.162, 9.77, 5.249], [4.149, 7.168, 7.436], [7.429, 4.682, 5.453], [3.195, 5.057, 6.219], [1.643, 8.293, 5.632], [5.267, 3.709, 10.292], [5.144, 6.484, 9.819], [9.048, 9.944, 5.45], [7.467, 2.858, 7.366], [7.622, 4.753, 11.851], [3.719, 5.364, 11.668], [5.549, 2.165, 10.801], [4.41, 3.12, 7.363], [1.981, 0.748, 5.864], [7.89, 3.279, 12.369], [0.555, 1.687, 9.61], [5.377, 9.043, 8.774], [1.773, 2.247, 12.145], [7.337, 3.072, 5.758], [9.196, 7.953, 7.304], [1.437, 8.235, 7.229], [1.086, 9.448, 11.388], [3.288, 2.093, 19.557], [5.84, 6.426, 18.835], [2.241, 0.437, 25.52], [0.488, 6.836, 25.944], [0.907, 1.18, 17.609], [2.244, 9.684, 23.936], [8.316, 4.06, 19.629], [5.742, 9.691, 23.932], [9.24, 0.438, 25.518], [5.741, 7.164, 24.133], [9.101, 0.452, 21.942], [5.741, 0.441, 25.516], [7.158, 0.539, 21.901], [8.693, 0.291, 18.26], [5.741, 1.914, 24.126], [5.936, 8.073, 17.805], [7.492, 8.278, 24.416], [7.492, 4.396, 25.889], [5.741, 5.69, 25.521], [0.493, 3.024, 24.418], [3.992, 4.395, 25.892], [9.388, 9.423, 20.722], [7.11, 5.534, 20.055], [9.157, 8.916, 18.752], [8.101, 5.647, 21.788], [3.899, 8.431, 22.255], [2.996, 5.005, 19.462], [0.037, 5.616, 20.973], [0.491, 4.394, 25.889], [9.242, 7.159, 24.123], [0.547, 8.162, 22.285], [7.494, 6.838, 25.943], [7.582, 8.248, 22.323], [7.492, 3.028, 24.415], [2.241, 7.156, 24.13], [5.678, 4.151, 20.542], [3.99, 8.276, 24.42], [9.237, 3.849, 21.594], [7.492, 9.646, 25.891], [0.49, 9.643, 25.886], [9.154, 1.893, 20.589], [2.241, 1.907, 24.128], [3.91, 2.796, 22.23], [5.134, 3.839, 17.272], [3.989, 6.836, 25.948], [5.784, 2.195, 21.566], [9.242, 1.91, 24.128], [0.502, 5.424, 17.993], [4.567, 0.494, 21.178], [9.219, 7.372, 21.665], [3.991, 3.027, 24.418], [4.46, 3.667, 19.005], [1.223, 0.536, 21.735], [2.136, 2.247, 21.399], [2.241, 5.687, 25.521], [5.741, 4.442, 23.934], [3.99, 1.587, 25.944], [3.992, 9.645, 25.893], [8.09, 2.167, 18.652], [7.49, 1.588, 25.941], [9.239, 9.687, 23.933], [5.894, 10.242, 17.026], [4.437, 0.221, 19.131], [9.242, 4.436, 23.932], [0.491, 1.585, 25.947], [5.875, 9.294, 19.527], [2.157, 9.238, 21.782], [7.877, 8.47, 17.289], [9.241, 5.69, 25.515], [2.635, 9.679, 19.799], [0.492, 8.273, 24.415], [2.243, 4.436, 23.936], [2.155, 1.741, 16.587], [0.285, 6.873, 14.716], [10.262, 8.222, 13.691], [4.902, 4.36, 13.857], [5.108, 10.461, 15.396], [10.395, 10.188, 12.246], [1.769, 1.24, 14.939], [3.97, 9.129, 14.681], [8.516, 7.2, 19.73], [0.545, 8.887, 18.016], [5.997, 3.497, 15.389], [3.913, 8.849, 17.949], [7.813, 4.598, 16.007], [1.823, 7.202, 19.846], [3.641, 0.786, 17.124], [5.807, 9.3, 21.726], [2.2, 8.247, 18.426], [1.25, 8.218, 12.507], [1.523, 5.443, 15.842], [8.254, 0.026, 16.057], [0.012, 4.066, 15.078], [2.335, 7.039, 17.124], [6.032, 1.873, 19.406], [0.25, 1.475, 13.344], [9.035, 3.304, 15.785], [2.328, 3.547, 16.676], [9.468, 1.544, 15.125], [7.524, 3.047, 22.317], [6.619, 10.144, 14.558], [9.544, 3.078, 17.509], [4.818, 1.616, 14.926], [0.473, 3.058, 22.324], [7.845, 3.116, 13.989], [1.012, 3.402, 19.937], [5.299, 7.386, 16.006], [4.368, 1.64, 11.794], [6.857, 2.2, 11.744], [1.184, 5.141, 19.579], [7.94, 6.751, 11.373]]}, "structure_after_r2SCAN": {"cell_angstrom": [10.5, 10.5, 31.0], "elements": "O O O O Si O O Si O Si O Si O O O O O Si Si O O Si Si Si O Si O O O Si O O O Si Si O O O Si O Si O O Si O Si O O Si O O O O O Si O O O O O O Si O Si Si O O O Si O O Si O O Hf O O O O O Hf O Hf Hf O O O Hf Hf O Hf Hf O O Hf Hf O O O O O O O O O Hf O O Hf Hf O O O O O O O Hf O O O Hf Hf Hf O Hf Hf O O O Hf O O O Hf O O O Hf O Hf O Hf O W O W O W O O O O O Yb O O O O Yb W O Yb Yb O O O Yb W O O O O O O O O O O O O W Yb", "tags": "111010101100111010101010011111110101000001110000000000011001110011110001112212122212112122222111111122121221212212112121112111222212211221112122111111111111111111111111111111111111111", "positions_angstrom": [[1.004, 6.469, 9.104], [7.67, 7.984, 9.651], [8.576, 7.877, 13.121], [5.884, 2.443, 5.324], [2.878, 1.499, 11.277], [0.564, 1.267, 5.239], [9.514, 2.629, 11.831], [8.22, 1.629, 8.124], [9.907, 6.536, 11.267], [4.416, 5.032, 10.09], [4.979, 0.571, 7.09], [3.121, 4.092, 7.507], [3.465, 6.508, 14.108], [0.787, 9.038, 9.741], [7.668, 2.141, 16.349], [8.508, 2.124, 5.085], [10.157, 9.565, 14.65], [9.2, 8.319, 5.702], [1.571, 7.948, 8.813], [8.0, 7.351, 5.096], [5.725, 1.07, 9.597], [5.835, 0.018, 8.343], [4.706, 7.672, 14.26], [1.862, 1.843, 8.602], [3.276, 1.653, 5.456], [4.528, 7.686, 8.888], [8.58, 2.242, 9.557], [3.326, 4.864, 8.921], [5.407, 7.073, 12.865], [4.427, 5.686, 12.932], [0.02, 4.209, 9.979], [8.928, 5.91, 8.925], [7.012, 6.582, 7.373], [10.245, 5.804, 9.878], [3.934, 6.487, 5.994], [3.067, 8.06, 9.479], [9.583, 1.3, 7.321], [5.411, 6.386, 5.3], [4.66, 1.943, 6.274], [0.157, 7.94, 5.052], [6.974, 6.236, 5.771], [2.384, 10.435, 11.43], [3.058, 1.824, 9.668], [9.973, 2.733, 10.225], [1.915, 0.639, 7.51], [9.534, 1.0, 5.718], [1.792, 3.168, 7.639], [2.84, 7.321, 5.135], [8.152, 7.243, 8.333], [7.395, 0.229, 7.936], [2.162, 9.77, 5.249], [4.149, 7.168, 7.436], [7.429, 4.682, 5.453], [3.195, 5.057, 6.219], [1.643, 8.293, 5.632], [5.305, 3.694, 10.233], [5.213, 6.456, 9.762], [9.048, 9.944, 5.45], [7.467, 2.858, 7.366], [7.726, 4.732, 11.63], [3.712, 5.357, 11.536], [5.586, 2.166, 10.779], [4.41, 3.12, 7.363], [1.981, 0.748, 5.864], [7.978, 3.286, 12.226], [0.572, 1.717, 9.611], [5.39, 9.04, 8.758], [1.828, 2.382, 12.073], [7.337, 3.072, 5.758], [9.196, 7.953, 7.304], [1.437, 8.235, 7.229], [1.133, 9.417, 11.267], [3.648, 2.074, 19.079], [6.24, 6.473, 18.382], [2.64, 0.293, 24.948], [0.887, 6.691, 25.372], [1.271, 1.205, 17.422], [2.643, 9.539, 23.364], [8.71, 4.026, 19.17], [6.14, 9.547, 23.36], [9.639, 0.294, 24.946], [6.14, 7.02, 23.561], [9.53, 0.392, 21.418], [6.14, 0.296, 24.945], [7.592, 0.456, 21.389], [9.038, 0.272, 17.792], [6.14, 1.77, 23.555], [6.304, 8.086, 17.326], [7.891, 8.133, 23.844], [7.89, 4.251, 25.317], [6.139, 5.546, 24.949], [0.891, 2.879, 23.846], [4.391, 4.25, 25.321], [9.785, 9.37, 20.184], [7.53, 5.526, 19.539], [9.558, 8.897, 18.213], [8.506, 5.6, 21.259], [4.301, 8.333, 21.7], [3.41, 5.112, 19.182], [0.443, 5.592, 20.602], [0.89, 4.249, 25.317], [9.64, 7.015, 23.551], [0.921, 8.092, 21.761], [7.893, 6.693, 25.371], [7.954, 8.139, 21.765], [7.891, 2.883, 23.843], [2.64, 7.012, 23.558], [6.14, 4.16, 20.136], [4.389, 8.131, 23.848], [9.625, 3.807, 21.097], [7.89, 9.501, 25.319], [0.888, 9.499, 25.315], [9.58, 1.838, 20.09], [2.64, 1.762, 23.556], [4.294, 2.722, 21.679], [5.317, 3.941, 16.992], [4.388, 6.692, 25.376], [6.199, 2.108, 21.104], [9.641, 1.765, 23.556], [0.854, 5.476, 17.606], [4.997, 0.443, 20.68], [9.621, 7.332, 21.113], [4.389, 2.882, 23.846], [4.788, 3.713, 18.744], [1.628, 0.415, 21.189], [2.508, 2.14, 20.883], [2.639, 5.542, 24.95], [6.139, 4.298, 23.362], [4.389, 1.442, 25.372], [4.391, 9.5, 25.321], [8.481, 2.153, 18.26], [7.889, 1.444, 25.37], [9.637, 9.543, 23.361], [6.232, 10.342, 16.624], [4.884, 0.236, 18.623], [9.641, 4.292, 23.36], [0.89, 1.44, 25.375], [6.284, 9.29, 19.011], [2.555, 9.092, 21.211], [8.221, 8.505, 16.798], [9.64, 5.545, 24.943], [3.089, 9.7, 19.293], [0.891, 8.128, 23.843], [2.642, 4.291, 23.365], [2.423, 1.768, 16.281], [0.41, 6.951, 14.556], [10.296, 8.222, 13.462], [5.112, 4.483, 13.655], [5.311, 10.62, 15.034], [10.338, 10.032, 12.063], [1.961, 1.131, 14.689], [4.221, 9.255, 14.255], [8.973, 7.151, 19.175], [0.938, 8.883, 17.462], [6.223, 3.645, 15.165], [4.306, 8.89, 17.416], [8.061, 4.722, 15.879], [2.172, 7.324, 19.468], [3.982, 0.818, 16.7], [6.209, 9.224, 21.176], [2.596, 8.289, 17.959], [1.362, 8.175, 12.328], [1.768, 5.515, 15.487], [8.418, 0.102, 15.659], [0.198, 4.216, 14.71], [2.803, 6.952, 16.791], [6.411, 1.871, 18.997], [0.401, 1.305, 13.154], [9.267, 3.431, 15.472], [2.53, 3.584, 16.219], [9.645, 1.649, 14.792], [7.952, 2.948, 21.788], [6.816, 10.34, 14.145], [9.921, 3.06, 17.131], [5.037, 1.8, 14.602], [0.848, 2.929, 21.788], [7.956, 3.266, 13.844], [1.426, 3.421, 19.458], [5.666, 7.497, 15.509], [4.406, 1.652, 11.776], [6.899, 2.194, 11.713], [1.585, 5.182, 19.187], [7.825, 6.804, 11.389]]}, "run_times": ["melt and quench of 2 cells with the learned potential PET-MAD, 64 runs (183 atoms): 2,363 to 5,221 s each on 4 vCPUs (AMD EPYC, Intel Xeon).", "r²SCAN relaxation in VASP, 128 runs (183 atoms): 1,918 to 6,652 s each on 16 vCPUs (AMD EPYC, Intel Xeon).", "HSE06 single point in VASP, 4 runs (183 atoms): 1,917 to 3,871 s each on 16 vCPUs (AMD EPYC)."]}